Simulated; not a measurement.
{"formula": "BaEr2CoO5", "space_group": "Immm", "property": "altermagnetism and spin splitting", "method": {"name": "r²SCAN+U (U = 2.3 eV on Co)", "program": "our DFT code", "known_error": "Its classing of a given order agreed with a second analysis for all 137 antiferromagnets in our tests, so it is as sure as the calculated order and structure."}, "notes": ["The class leaves out the moments of the 4f electrons that are held in the core, and so holds only while those have no order of their own.", "The remaining notes are on the crystal's structure and ground state.", "A real form can lie above another if it is made at high pressure or temperature. DFT can also misrank two forms, as r²SCAN puts rutile above anatase, and hcp Co above bcc.", "Er is calculated as trivalent, with its 4f electrons held in the core, so their moment and levels are left out. Its PAW file is pslibrary's, regenerated with an added f projector that was set by agreement with VASP.", "In our tests on oxides, the gap in r²SCAN with a U missed measured ones by 0.5 eV on average, and was about as often too wide as too narrow.", "r²SCAN+U can choose the wrong magnetic order, or give one to a crystal that really has none."], "structure": {"cell": {"a": 3.73, "b": 5.725, "c": 11.378}, "sites": [["Ba", "2a", 0, 0, 0], ["Er", "4j", 0.5, 0, 0.2963], ["Co", "2c", 0.5, 0.5, 0], ["O", "2d", 0.5, 0, 0.5], ["O", "8l", 0, 0.2405, 0.3478]], "relaxed_in": "r²SCAN+U (U = 2.3 eV on Co)", "starting_structure": "a measured one from the Crystallography Open Database"}, "values": {"is_altermagnet_without_4f_moments": false, "largest_spin_moment_within_a_sphere_without_4f_moments_μB": 2.44}, "ground_state": {"method": "r²SCAN+U", "program": "our DFT code", "energy_above_hull_meV_per_atom": 17, "magnetic_order_without_4f_moments": "antiferromagnetic"}, "notes_on_the_results": {"notes": ["In the calculated order, spins are opposed in all of the Co–Co pairs at 3.73 Å. The real crystal's pattern can be another.", "It isn't an altermagnet, since a translation takes one spin's atoms to the other's, which makes the two spins' bands the same at every k-point. None of the orders that were searched is one.", "The remaining notes are on the crystal's structure and ground state.", "The crystal lies 17 meV per atom above another structure of this formula, a measured one (COD 2002618) in space group Pnma."]}}